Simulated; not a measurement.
{"formula": "Zn3MnO4", "space_group": "Pmn2_1", "property": "electronic permittivity and Born charges", "method": {"name": "HSE06 perturbation theory, with the ions held, on the structure from r²SCAN+U (U = 1.7 eV on Mn), in its magnetic order", "program": "dft", "known_error": "In our tests of HSE06 on 15 magnetic insulators, beside four in which it gave no value or didn't finish, the electronic permittivity was typically 6% from the measured one, and no crystal's mean error was much over 10%, except in two compounds of Eu, whose values were 20 and 51% too high."}, "notes": ["The indices and the reflectance, at normal incidence, hold well below the gap and above the vibrations, and the polarisability is by Clausius and Mossotti's relation. A single permittivity is a mean over directions, and the single index and the reflectance follow from the mean electronic permittivity. The principal indices are listed lowest first, and the birefringence is their spread.", "Tensors have x along a and y in the plane of a and b, and a Born tensor is that of the atom at its site's listed position, with a row for each direction of the field. An element's sites are numbered in the structure's order.", "The structure's stability wasn't tested in HSE06.", "The remaining notes are on the crystal's structure and ground state.", "In our tests on oxides of divalent Mn or Ni, the gap in r²SCAN with a U was mostly too narrow, by up to 1.8 eV.", "r²SCAN+U can choose the wrong magnetic order, or give one to a crystal that really has none."], "caution": "Some of these results are doubtful; see the notes after them.", "values": {"electronic_permittivity": 3.8, "refractive_index": 1.95, "principal_refractive_indices": [1.944, 1.946, 1.959], "birefringence": 0.015, "reflectance_below_the_gap": 0.104, "electronic_polarisability_Å3_per_formula_unit": 11.3, "electronic_permittivity_tensor": [[3.78, 0, 0], [0, 3.79, 0], [0, 0, 3.84]], "born_charges_e": [{"site": "Zn1", "mean": 2.08, "tensor": [[2.04, 0, 0], [0, 2.09, 0], [0, 0.02, 2.11]]}, {"site": "Zn2", "mean": 2.09, "tensor": [[2.1, 0, -0.01], [-0.02, 2.07, 0], [0.02, -0.01, 2.11]]}, {"site": "Mn", "mean": 2.11, "tensor": [[2.07, 0, 0], [0, 2.1, 0], [0, 0, 2.18]]}, {"site": "O1", "mean": -2.09, "tensor": [[-2.08, 0, 0], [0, -2.09, -0.01], [0, -0.01, -2.11]]}, {"site": "O2", "mean": -2.11, "tensor": [[-2.08, 0, 0], [0, -2.09, 0], [0, 0, -2.16]]}, {"site": "O3", "mean": -2.09, "tensor": [[-2.08, 0.01, 0], [0.02, -2.07, 0], [0, 0, -2.12]]}]}, "structure": {"cell": {"a": 6.547, "b": 5.672, "c": 5.264}, "sites": [["Zn", "2a", 0, 0.1719, 0], ["Zn", "4b", 0.2494, 0.665, 0.0007], ["Mn", "2a", 0, 0.8353, 0.5005], ["O", "2a", 0, 0.1793, 0.6243], ["O", "2a", 0, 0.8371, 0.1067], ["O", "4b", 0.2434, 0.3379, 0.1253]], "relaxed_in": "r²SCAN+U (U = 1.7 eV on Mn)", "starting_structure": "a calculated one from the Alexandria database"}, "ground_state": {"method": "r²SCAN+U", "program": "dft", "energy_above_hull_meV_per_atom": 12, "magnetic_order": "ferromagnetic", "kind_of_order_is_decided_in_this_method": false}, "notes_on_the_results": {"notes": ["Where the gap without exact exchange is narrow or closed, as it is here, HSE06's electronic permittivity can be far off.", "The remaining notes are on the crystal's structure and ground state.", "The magnetic order is undecided, since the lowest states are too close to rank with confidence.", "The gap depends on the order: in r²SCAN+U and on the same k-points, another state, with opposed spins and no net moment, has a gap that is 0.39 eV wider."]}, "run_times": {"this_property": ["HSE06 single point (16 atoms, 48 k-points, spin-polarised): 37 s on 16 vCPUs (AMD EPYC).", "HSE06 DFPT permittivity and Born charges with their ground state (16 atoms, 48 k-points, 384-point k-mesh for the field's response in a reduced basis, 18-point k-mesh for the exact exchange in that response, spin-polarised): 71 min on 32 vCPUs (Intel Xeon).", "Together these used 38 vCPU-hours."]}}